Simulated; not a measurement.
{"formula": "CaLaIrCu", "space_group": "Amm2", "property": "orbital make-up of the electronic states", "method": {"name": "r²SCAN, with Löwdin's projections of the states", "program": "our DFT code", "known_error": "In our tests on 61 crystals, our DFT code and VASP agreed within 0.05 eV on a centre and 1 point on a share nine times in ten, but another choice of orbitals often changes a share by 10 to 60% of itself, and typically moves a centre by 0.1 eV, or by 0.3 for an early metal's d and 0.7 for a metal's p."}, "notes": ["Our DFT code projects the states on free atoms' orbitals, made orthogonal by Löwdin's method, and our own script averages over energy, so counts and shares are approximate.", "A shell's centre is the mean energy of the middle 80% of its filled states, over all its element's atoms, and its marks are the means around their 10% and 90% points. Its count includes its share of the bonds, so a formally empty shell has one too.", "Energies are from the Fermi level, and states are counted down to −12 eV, or −17 for La 5d. A shell may have gaps between its marks, so its centre is a mean and needn't be a level. Weight in a distant band can pull a mark far out, and the centre too.", "Densities of states are of both spins, and are converged to about 5%, except beside narrow peaks and in dips. Those at the Fermi level are averaged over about 0.1 eV, so beside a steep edge they take in its tail.", "The rest of the states lies in shells that aren't named, such as most elements' outer s, or in no orbital, as between the atoms. Most metals' empty p shells aren't projected on, so their neighbours' counts and shares take in part of that weight.", "The empty d shell of Ca is projected on for the shares, and not for the counts.", "The d shells of Ca and La are wide enough to take in part of the neighbours' states, so their weight in the filled states and at the Fermi level can be too high.", "The f shell of La is empty in the free atom, so its count is mixed in from other states, and its weight in the filled states and at the Fermi level depends much on the projection.", "These states are calculated without spin–orbit coupling, which would split Ir 5d."], "structure": {"cell": {"a": 4.623, "b": 4.145, "c": 9.944}, "sites": [["Ca", "2a", 0, 0, 0], ["La", "2b", 0.5, 0, 0.2843], ["Ir", "2b", 0.5, 0, 0.5861], ["Cu", "2a", 0, 0, 0.6976]], "relaxed_in": "r²SCAN", "starting_structure": "a calculated one from the Alexandria database"}, "values": {"filled_shells": {"La 5d": {"electrons_per_atom": 2.4, "centre_eV": -2.45, "lower_mark_eV": -4.1, "upper_mark_eV": -0.5}, "La 4f": {"electrons_per_atom": 0.2, "centre_eV": -2.09, "lower_mark_eV": -3.5, "upper_mark_eV": -0.6}, "Ir 5d": {"electrons_per_atom": 8.3, "centre_eV": -2.39, "lower_mark_eV": -3.7, "upper_mark_eV": -1.3}, "Cu 3d": {"electrons_per_atom": 9.8, "centre_eV": -3.17, "lower_mark_eV": -3.8, "upper_mark_eV": -2.0}}, "states_at_the_fermi_level_per_eV_per_atom": 0.55, "mean_states_per_eV_per_atom_in_ranges_from_the_fermi_level": {"−1.5 to 0 eV": 0.52, "−0.3 to 0 eV": 0.49, "0 to 0.3 eV": 0.71, "0 to 1.5 eV": 0.79}, "shares_at_the_fermi_level_percent": {"La 5d": 34, "Ir 5d": 15, "Ca 3d": 15, "Cu 3d": 3, "La 4f": 3, "the rest": 30}, "states_at_the_fermi_level_per_eV_per_atom_of_its_element": {"Ca 3d": 0.32, "La 5d": 0.75, "La 4f": 0.061, "Ir 5d": 0.33, "Cu 3d": 0.062}}, "ground_state": {"method": "r²SCAN", "program": "our DFT code", "energy_above_hull_meV_per_atom": 54, "magnetic_order": "none"}, "notes_on_the_results": {"notes": ["Within 1.5 eV of the Fermi level the density of states, per eV and atom and averaged over about 0.1 eV, is highest (1.05) at +0.75 eV. Within 1.5 eV of the Fermi level it is lowest (0.11) at −0.65 eV.", "The remaining notes are on the crystal's structure and ground state.", "Another structure of this formula, one from OQMD in space group Amm2 too but with its atoms arranged differently, lies 50 meV per atom below the crystal."]}, "run_times": {"this_property": ["Our DFT code, r²SCAN single point with density of states, 2 runs (4 atoms, 648 k-points, 4,046-point k-mesh for the density of states): 29 to 31 s each on 16 vCPUs (Intel Xeon).", "Of these, the runs added for the analysis of the shells (methods run: r²SCAN) used 8.3 vCPU-minutes.", "Of these, the runs added for the analysis of the Fermi level (methods run: r²SCAN) used 7.7 vCPU-minutes.", "A calculation may also rest on runs that weren't added for it."]}}